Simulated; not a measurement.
{"formula": "InGa3Al", "space_group": "C2/m", "property": "electric field gradients and quadrupole couplings", "method": {"name": "r²SCAN", "program": "dft", "known_error": "In our tests on 74 crystals, 83 quadrupole couplings of various elements lay typically 10% from the measured ones, and within 25% four times in five, though small ones can be far off."}, "notes": ["The gradients are for atoms at rest. Vzz is the tensor's principal value of largest size. A coupling is the size of eQVzz/h, for the isotope's tabulated quadrupole moment Q (Stone, IAEA, INDC(NDS)-0833, 2021). A site's number counts its element's sites in the structure's order.", "Spin–orbit coupling is left out, which can move the gradients at and beside In. In our tests it moved some heavy elements' by next to nothing, and Bi's in Bi₂Se₃ by over half."], "caution": "Some of these results are doubtful; see the notes after them.", "values": {"sites": {"In": {"Vzz_1e21_V_per_m2": -3.77, "asymmetry": 0.96, "isotope": "115In", "quadrupole_coupling_size_MHz": 70.3, "highest_NQR_line_MHz": 10.8}, "Ga1": {"Vzz_1e21_V_per_m2": 5.21, "asymmetry": 0.35, "isotope": "69Ga", "quadrupole_coupling_size_MHz": 21.6, "highest_NQR_line_MHz": 11.0}, "Ga2": {"Vzz_1e21_V_per_m2": -1.56, "asymmetry": 0.07, "isotope": "69Ga", "quadrupole_coupling_size_MHz": 6.45, "highest_NQR_line_MHz": 3.23}, "Ga3": {"Vzz_1e21_V_per_m2": -4.53, "asymmetry": 0.84, "isotope": "69Ga", "quadrupole_coupling_size_MHz": 18.7, "highest_NQR_line_MHz": 10.4}, "Al": {"Vzz_1e21_V_per_m2": -1.14, "asymmetry": 0.27, "Vzz_axis": "at 13° to its shortest bond (to Ga)", "isotope": "27Al", "quadrupole_coupling_size_MHz": 4.06, "highest_NQR_line_MHz": 1.2}}}, "structure": {"cell": {"a": 18.446, "b": 3.839, "c": 5.78, "beta": 99.41}, "sites": [["In", "4i", 0.0242, 0, 0.2576], ["Ga", "4i", 0.1772, 0, 0.9286], ["Ga", "4i", 0.3531, 0, 0.7441], ["Ga", "4i", 0.406, 0, 0.3036], ["Al", "4i", 0.2611, 0, 0.337]], "relaxed_in": "r²SCAN", "starting_structure": "a calculated one from the Alexandria database"}, "ground_state": {"method": "r²SCAN", "program": "dft", "energy_above_hull_meV_per_atom": 96, "magnetic_order": "none"}, "notes_on_the_results": {"notes": ["By Löwdin's projections, Al's p orbital along the axis of Vzz holds 0.70 electrons, and the two across it 0.64 each on average. These counts move charge from anions to cations, so they compare only between sites with like neighbours, and to about 0.03 electron. In our tests an imbalance of under 0.2 electron followed the gradient poorly.", "At In, Ga1, Ga2 and Ga3, a coarser mesh of k-points may change the gradient by up to a quarter, or by 0.04 × 10²¹ V/m² where it is small.", "Where the asymmetry is near 1, Vzz's sign and axis say little."]}, "run_times": {"this_property": ["r²SCAN single point with electric field gradients, 2 runs (10 atoms): 19 s (972 k-points) and 38 s (2,058 k-points) on 16 vCPUs (AMD EPYC).", "r²SCAN single point (10 atoms, 540 k-points): 14 s on 16 vCPUs (AMD EPYC).", "Together these used 19 vCPU-minutes."]}}